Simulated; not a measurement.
{"formula": "Sr2GaAsTe5", "space_group": "Cmc2_1", "property": "effective masses", "method": {"name": "r²SCAN+rVV10 without spin–orbit coupling or phonons, as the bare bands' conductivity masses, averaged over each edge's carriers at 300 K", "program": "The DFT code and BoltzTraP2 26.3.1", "known_error": "In our tests against HSE06 with spin–orbit coupling, r²SCAN's mean masses were 8% off for the electrons of 12 semiconductors and 13% off for the holes of nine, which were mostly too light."}, "notes": ["A carrier's mass is the harmonic mean over directions.", "The distance to the next band is the least at one k-point, among the states within 0.1 eV of the edge.", "Spin–orbit coupling on its heavy atoms can change the masses markedly.", "Values are capped at 50 mₑ. A heavier mass is only rough, and the interpolation's noise can make it far too light.", "Coordinates of k are in the reciprocal axes of the conventional cell.", "The remaining notes are on the crystal's structure and ground state.", "Without spin–orbit coupling, a narrow gap in r²SCAN+rVV10 of a compound of Sb, Te, Hg or Tl can be too wide as well as too narrow."], "structure": {"cell": {"a": 4.316, "b": 19.699, "c": 13.385}, "sites": [["Sr", "4a", 0, 0.1104, 0], ["Sr", "4a", 0, 0.1282, 0.377], ["Ga", "4a", 0, 0.4322, 0.2393], ["As", "4a", 0, 0.2173, 0.6601], ["Te", "4a", 0, 0.0496, 0.6264], ["Te", "4a", 0, 0.2782, 0.0186], ["Te", "4a", 0, 0.3075, 0.3136], ["Te", "4a", 0, 0.3521, 0.6857], ["Te", "4a", 0, 0.4984, 0.9033]], "relaxed_in": "r²SCAN+rVV10", "starting_structure": "a calculated one from the Alexandria database"}, "values": {"electron_mass_mₑ": 0.28, "electron_masses_by_direction_mₑ": {"along a": 0.15, "along c": 0.37, "along b": 0.87}, "electron_density_of_states_mass_mₑ": 0.32, "effective_density_of_conduction_states_at_300_K_per_cm3": 4.5e+18, "conduction_bottom_at": "Γ", "distance_to_the_next_conduction_band_eV": 0.18, "hole_mass_mₑ": 0.39, "hole_masses_by_direction_mₑ": {"along a": 0.25, "along c": 0.27, "along b": "over 50"}, "hole_density_of_states_mass_mₑ": 1.6, "effective_density_of_valence_states_at_300_K_per_cm3": 4.9e+19, "valence_top_at": "near k = (0.25, 0, 0)", "distance_to_the_next_valence_band_eV": 0.36}, "ground_state": {"method": "r²SCAN+rVV10", "program": "dft", "energy_above_hull_meV_per_atom": 33, "magnetic_order": "none"}, "notes_on_the_results": {"notes": ["The valence band comes within 0.02 eV of its top at a point near k = (0.24, 1, 0) too.", "Holes, whose edge lies at a point near k = (0.25, 0, 0): 0.25 mₑ along a, 0.27 along c and 64 along b, with a harmonic mean of 0.39. Their band comes within 0.02 eV of that edge at a point near k = (0.24, 1, 0). Their density-of-states mass, with all bands and valleys, is 1.56 mₑ. At the edge's own wavevector, the next band lies 0.52 eV lower. Among the states within 0.1 eV of the edge, that vertical distance falls to about 0.36 eV."]}, "run_times": {"this_property": ["r²SCAN+rVV10 single point with band energies, 7 runs (18 atoms, 80 k-points): from 18 s (bands at 1 k-point) to 2.8 min (bands at 320 k-points) on 16 vCPUs (AMD EPYC), summing to 9.2 min.", "BoltzTraP2, band interpolation and Boltzmann transport (18 atoms, 7 bands, 703 irreducible k-points): 18 s on 4 vCPUs (Intel Xeon).", "Together these used 2.5 vCPU-hours."]}}